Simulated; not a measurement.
{"formula": "Y2NCl3", "space_group": "C2/m", "property": "relaxed structure and formation energy", "method": {"name": "r²SCAN", "program": "dft", "known_error": "On oxides and halides in our tests, it missed measured formation enthalpies by 0.07 eV per atom and volumes by 1% on average. Its competing phases and elements may have used any of our builds. Put on one zero, their energies agreed within 0.13 meV per atom in nine of ten, but about one magnetic run in fifty ended in another state."}, "notes": ["A learned potential took the relaxation's first steps, and DFT finished it. No distortion of lower symmetry was looked for, except any that an order of spins or orbitals brings, so the crystal may be unstable against one.", "The hull is built from a list of measured and predicted phases of these elements, in the same method. Most of those were relaxed by a learned potential and then loosely by DFT, which in a few left the potential's cell as it was.", "In our tests the cohesive energies of 22 transition metals missed by 0.4 eV per atom on average, and a compound carries its elements' errors in proportion.", "A label such as Y1 counts that element's sites, in the structure's order.", "The formation energy is relative to hcp Y (ferromagnetic in r²SCAN, unlike the real metal; the moments lower that metal by about 40 meV per Y atom), N₂ molecules and Cl₂ molecules.", "The gap of a halide in r²SCAN is typically 25 to 35% too narrow, by our tests."], "caution": "Some of these results are doubtful; see the notes after them.", "structure": {"cell": {"a": 15.833, "b": 3.828, "c": 10.555, "beta": 120.33}, "sites": [["Y", "4i", 0.0872, 0, 0.454], ["Y", "4i", 0.3634, 0, 0.2075], ["N", "4i", 0.0761, 0, 0.6567], ["Cl", "4i", 0.1637, 0, 0.0131], ["Cl", "4i", 0.2743, 0, 0.3852], ["Cl", "4i", 0.4497, 0, 0.7532]], "relaxed_in": "r²SCAN", "before_relaxation": {"source": "a measured one from the Crystallography Open Database", "space_group": "C2/m", "cell": {"a": 15.238, "b": 3.854, "c": 10.156, "beta": 118.38}, "sites": [["Y", "4i", 0.0882, 0, 0.4502], ["Y", "4i", 0.3641, 0, 0.208], ["N", "4i", 0.079, 0, 0.6639], ["Cl", "4i", 0.1613, 0, 0.0132], ["Cl", "4i", 0.2705, 0, 0.384], ["Cl", "4i", 0.4491, 0, 0.7648]]}}, "values": {"formation_energy_eV_per_atom": -2.456, "energy_above_hull_meV_per_atom": 0, "cohesive_energy_eV_per_atom": 5.28, "band_gap_eV": 2.37, "gap_is_direct": false, "least_direct_gap_eV": 2.99, "density_g_per_cm3": 3.59, "volume_Å3_per_atom": 23.0, "magnetic_order": "none", "dimensions_of_bonding": 3, "is_polar": false, "nearest_neighbours_Å": {"Y–N": 2.23, "Y–Cl": 2.74}, "neighbours": {"Y1": "2 N at 2.23 and 2.24 Å (83° apart), 5 Cl (2 at 2.74, 2 at 2.76 and 1 at 3.39 Å) and 1 Y at 3.36 Å", "Y2": "2 N at 2.29 Å (113° apart) and 5 Cl (2 at 2.77, 1 at 2.86 and 2 at 2.87 Å)", "N": "4 Y (1 at 2.23, 1 at 2.24 and 2 at 2.29 Å)", "Cl1": "3 Y (1 at 2.77 and 2 at 2.87 Å)", "Cl2": "4 Y (2 at 2.76, 1 at 2.86 and 1 at 3.39 Å)", "Cl3": "3 Y (2 at 2.74 and 1 at 2.77 Å)"}, "lowest_mixture_of_other_formulas": [{"formula": "Y3NCl6", "space_group": "P-1", "share_of_atoms": 0.833, "formation_energy_eV_per_atom": -2.524, "structure_is_by_analogy": true}, {"formula": "YN", "space_group": "Fm-3m", "share_of_atoms": 0.167, "formation_energy_eV_per_atom": -1.959, "structure_is_from": "the Materials Project"}], "energy_above_that_mixture_meV_per_atom": -26}, "measured": ["Measured at an unlisted temperature: a = 15.238 Å, b = 3.854 Å, c = 10.156 Å and β = 118.38° (Meyer et al., Inorganic Chemistry 28, 2635, 1989; COD 4344494). The relaxed volume is 5.2% larger. In the measured cell, the relaxed fractional coordinates put every atom within 0.13 Å of its measured place.", "Measured: volume 21.86 Å³/atom (diffraction)."], "notes_on_the_results": {"notes": ["Its volume ends 5% larger than in the measured structure from which it began, which is beyond the usual error.", "Through its 2 N and 5 Cl, Y1 shares edges with 9 Y, and a corner with 1 Y. Through its 2 N and 5 Cl, Y2 shares edges with 8 Y, and a corner with 1 Y.", "The strongest bonds, judged by their lengths, form a three-dimensional network, which would be layers without the Y–Cl bonds of 3.39 Å or more.", "Another structure of this formula, one built by analogy with a form of Gd₂NCl₃, in space group Pbcn, lies 5 meV per atom below the crystal, which counts as a tie, and its volume is about 5% smaller.", "The relaxed crystal is itself among the listed phases, one from the Materials Project, and the Materials Project or the COD lists a sample in its space group.", "No moments survive from a start with parallel spins.", "The band gap is indirect, from the zone-boundary point k = (0.5, 0.5, 0) to the zone-boundary point k = (1, 0, 0). The least direct gap lies at the zone-boundary point k = (1, 0, 0). Here k is in the reciprocal axes of the conventional cell."]}, "run_times": {"relaxation_and_ground_state": ["r²SCAN single point (12 atoms, 36 k-points, spin-polarised): 12 s on 4 vCPUs (AMD EPYC).", "r²SCAN relaxation (12 atoms, 36 k-points, 7 steps): 14 s on 4 vCPUs (AMD EPYC).", "r²SCAN relaxation (12 atoms, 144 k-points, 2 steps): 8 s on 16 vCPUs (AMD EPYC).", "r²SCAN single point with band energies (12 atoms, 36 k-points, bands at 99 k-points): 7 s on 16 vCPUs (AMD EPYC).", "r²SCAN single point with band energies, 2 runs (12 atoms, 36 k-points): 6 s (bands at 15 k-points) and 10 s (bands at 53 k-points) on 4 vCPUs (AMD EPYC).", "Together these used 6.8 vCPU-minutes."]}}